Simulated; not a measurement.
{"series": "Capture at the (+2/+1) level of Sb on a cation's site, in several hosts", "what_changes": "the host", "about": "These values are gathered from the members' own records, and the series may have further members that aren't given here. A pair of members is compared in the methods that have both. The methods disagree on it if two put it in opposite orders, each by more than any stated margin, and it's otherwise too close to tell if one is within that margin. Signs are counted likewise. A percentage is null where the mean size is within the margin. Agreement between methods doesn't show that they're right.", "quantities": [{"quantity": "the level above the valence band, in eV", "methods_and_checks": ["DFT, in supercells of 120 to 224 sites, with the screened hybrid HSE06, r²SCAN with 1/ε∞ of exact exchange (DD-r²SCAN), the middle-range hybrid HISS and plain r²SCAN. Each has its own band edges and its own curves, along the line between the two charges' minima. A small v is a vacancy. HSE06's levels passed their lab check, missing 55 measured ones, mostly in Si, Ge and GaN, by 0.13 eV on average (10% of the gap), while HISS's and r²SCAN's failed it. HSE06's differences within a host missed by 0.14 eV, nearly their own mean size, its only three in oxides were about 0.4 eV too shallow, and no gate oxide or silicon nitride was checked."], "members": [{"member": "Sb_Ga in In₀.₅Ga₀.₅As, with In and Ga in alternate (001) planes (the real alloy is mostly random)", "HSE06": 0.52, "DD-r²SCAN": 0.46}, {"member": "Sb_Ga in zinc-blende GaSb", "DD-r²SCAN": 0.29, "HISS": 0.52}, {"member": "Sb_Ga in zinc-blende GaAs", "HSE06": 0.78}, {"member": "Sb_In in zinc-blende InP", "DD-r²SCAN": 0.83, "HISS": 1.09, "r²SCAN": 0.55}, {"member": "Sb_Cd in zinc-blende CdTe", "note": "It's outside the gap in r²SCAN.", "HSE06": 0.07, "HISS": 0.23, "r²SCAN": -0.15}, {"member": "Sb_B in zinc-blende BAs", "r²SCAN": 0.64}, {"member": "Sb_Zn in zinc-blende ZnTe", "note": "It's outside the gap in r²SCAN."}, {"member": "Sb_Ga in zinc-blende GaP", "HSE06": 1.08, "DD-r²SCAN": 1.04, "r²SCAN": 0.72}, {"member": "Sb_Zn in wurtzite ZnO", "note": "+2 is never the stable charge.", "DD-r²SCAN": 1.85, "HISS": 1.94, "r²SCAN": 0.46}, {"member": "Sb_Ga in crystalline InGaZnO₄, with Ga and Zn ordered in rows", "note": "+1 is never the stable charge.", "HSE06": 2.71, "DD-r²SCAN": 3.33, "HISS": 3.45, "r²SCAN": 1.68}, {"member": "Sb_Ga in wurtzite GaN", "HSE06": 2.62, "DD-r²SCAN": 2.83, "HISS": 3.18, "r²SCAN": 1.93}, {"member": "Sb_Ga in β-Ga₂O₃", "note": "It lies on site 2 of Ga's 2 kinds (6 O at a mean 2.00 Å in the crystal). +1 is never the stable charge.", "HSE06": 3.76, "DD-r²SCAN": 4.63, "HISS": 4.66, "r²SCAN": 2.8}, {"member": "Sb_Al in rhombohedral LaAlO₃", "note": "+1 is never the stable charge.", "HSE06": 4.91, "DD-r²SCAN": 5.61, "HISS": 5.82, "r²SCAN": 4.16}, {"member": "Sb_Y in bixbyite Y₂O₃", "note": "It lies on site 1 of Y's 2 kinds (6 O at a mean 2.28 Å in the crystal). +1 is never the stable charge.", "HSE06": 3.66, "DD-r²SCAN": 4.54, "HISS": 4.47, "r²SCAN": 2.86}, {"member": "Sb_Al in α-Al₂O₃", "note": "+1 is never the stable charge.", "HSE06": 4.36, "DD-r²SCAN": 5.58, "HISS": 5.22, "r²SCAN": 3.5}]}, {"quantity": "the mean of the two charges' relaxation energies, in eV", "methods_and_checks": ["DFT, in supercells of 120 to 224 sites, with the screened hybrid HSE06, r²SCAN with 1/ε∞ of exact exchange (DD-r²SCAN), the middle-range hybrid HISS and plain r²SCAN. Each has its own band edges and its own curves, along the line between the two charges' minima. A small v is a vacancy. These missed their lab check: 20 in HSE06, mostly in GaN, were too large by 0.17 eV on average (53% of their mean), as an offset and not a factor, though changes within a host were good to 28%."], "members": [{"member": "Sb_Ga in In₀.₅Ga₀.₅As, with In and Ga in alternate (001) planes (the real alloy is mostly random)", "HISS": 0.21}, {"member": "Sb_Ga in zinc-blende GaSb", "HSE06": 0.09, "DD-r²SCAN": 0.09, "r²SCAN": 0.08}, {"member": "Sb_Ga in zinc-blende GaAs"}, {"member": "Sb_In in zinc-blende InP", "HSE06": 0.27}, {"member": "Sb_Cd in zinc-blende CdTe", "DD-r²SCAN": 0.23}, {"member": "Sb_B in zinc-blende BAs", "HSE06": 0.08, "DD-r²SCAN": 0.09, "HISS": 0.09, "r²SCAN": 0.08}, {"member": "Sb_Zn in zinc-blende ZnTe", "HISS": 0.21}, {"member": "Sb_Ga in zinc-blende GaP", "HSE06": 0.27}, {"member": "Sb_Zn in wurtzite ZnO", "note": "+2 is never the stable charge.", "HSE06": 0.83, "DD-r²SCAN": 0.87}, {"member": "Sb_Ga in crystalline InGaZnO₄, with Ga and Zn ordered in rows", "note": "+1 is never the stable charge. HSE06's, DD-r²SCAN's, HISS's and r²SCAN's rest on an extended curve.", "HSE06": 1.11, "DD-r²SCAN": 1.33, "HISS": 1.43, "r²SCAN": 0.94}, {"member": "Sb_Ga in wurtzite GaN", "note": "HSE06's, DD-r²SCAN's, HISS's and r²SCAN's rest on an extended curve.", "DD-r²SCAN": 0.81, "HISS": 0.94, "r²SCAN": 0.63}, {"member": "Sb_Ga in β-Ga₂O₃", "note": "It lies on site 2 of Ga's 2 kinds (6 O at a mean 2.00 Å in the crystal). +1 is never the stable charge. HSE06's, DD-r²SCAN's, HISS's and r²SCAN's rest on an extended curve.", "HSE06": 1.16, "DD-r²SCAN": 1.41, "HISS": 1.51}, {"member": "Sb_Al in rhombohedral LaAlO₃", "note": "+1 is never the stable charge. HSE06's, DD-r²SCAN's, HISS's and r²SCAN's rest on an extended curve.", "HSE06": 1.65, "DD-r²SCAN": 1.74, "HISS": 1.82}, {"member": "Sb_Y in bixbyite Y₂O₃", "note": "It lies on site 1 of Y's 2 kinds (6 O at a mean 2.28 Å in the crystal). +1 is never the stable charge.", "HSE06": 1.47, "DD-r²SCAN": 1.67, "HISS": 1.68}, {"member": "Sb_Al in α-Al₂O₃", "note": "+1 is never the stable charge.", "HSE06": 1.91, "DD-r²SCAN": 2.11, "HISS": 2.11, "r²SCAN": 1.85}]}, {"quantity": "the classical barrier to capturing an electron, in eV, where the level is in the gap and the curves give one under 2.5", "methods_and_checks": ["DFT, in supercells of 120 to 224 sites, with the screened hybrid HSE06, r²SCAN with 1/ε∞ of exact exchange (DD-r²SCAN), the middle-range hybrid HISS and plain r²SCAN. Each has its own band edges and its own curves, along the line between the two charges' minima. A small v is a vacancy. These missed their lab check: half of 16 in HSE06 were 0.12 to 2.3 eV where the measured activation energy is under 0.09, so a high one doesn't show that the real capture is slow."], "members": [{"member": "Sb_Ga in In₀.₅Ga₀.₅As, with In and Ga in alternate (001) planes (the real alloy is mostly random)", "HSE06": 0.01, "DD-r²SCAN": 0.0, "HISS": 0.0, "r²SCAN": 0.02}, {"member": "Sb_Ga in zinc-blende GaSb", "note": "HSE06's, DD-r²SCAN's, HISS's and r²SCAN's rest on an extended curve."}, {"member": "Sb_Ga in zinc-blende GaAs", "note": "HSE06's, DD-r²SCAN's and HISS's rest on an extended curve."}, {"member": "Sb_In in zinc-blende InP", "note": "HSE06's, DD-r²SCAN's, HISS's and r²SCAN's rest on an extended curve.", "HSE06": 0.05, "r²SCAN": 0.05}, {"member": "Sb_Cd in zinc-blende CdTe", "note": "HSE06's rests on an extended curve."}, {"member": "Sb_B in zinc-blende BAs", "note": "HSE06's is not found, as too few points count."}, {"member": "Sb_Zn in zinc-blende ZnTe", "note": "HSE06's is over 2.5."}, {"member": "Sb_Ga in zinc-blende GaP", "note": "HSE06's, DD-r²SCAN's, HISS's and r²SCAN's rest on an extended curve."}, {"member": "Sb_Zn in wurtzite ZnO", "note": "+2 is never the stable charge.", "r²SCAN": 0.02}, {"member": "Sb_Ga in crystalline InGaZnO₄, with Ga and Zn ordered in rows", "note": "+1 is never the stable charge. HSE06's, DD-r²SCAN's, HISS's and r²SCAN's rest on an extended curve.", "DD-r²SCAN": 0.04}, {"member": "Sb_Ga in wurtzite GaN", "note": "HSE06's, DD-r²SCAN's, HISS's and r²SCAN's rest on an extended curve.", "HSE06": 0.0, "DD-r²SCAN": 0.02, "HISS": 0.0, "r²SCAN": 0.01}, {"member": "Sb_Ga in β-Ga₂O₃", "note": "It lies on site 2 of Ga's 2 kinds (6 O at a mean 2.00 Å in the crystal). +1 is never the stable charge. HSE06's, DD-r²SCAN's, HISS's and r²SCAN's rest on an extended curve.", "HSE06": 0.08, "DD-r²SCAN": 0.02, "HISS": 0.08}, {"member": "Sb_Al in rhombohedral LaAlO₃", "note": "+1 is never the stable charge. HSE06's, DD-r²SCAN's, HISS's and r²SCAN's rest on an extended curve."}, {"member": "Sb_Y in bixbyite Y₂O₃", "note": "It lies on site 1 of Y's 2 kinds (6 O at a mean 2.28 Å in the crystal). +1 is never the stable charge. HSE06's and r²SCAN's rest on an extended curve."}, {"member": "Sb_Al in α-Al₂O₃", "note": "+1 is never the stable charge. HSE06's, DD-r²SCAN's, HISS's and r²SCAN's rest on an extended curve."}]}, {"quantity": "the classical barrier to capturing a hole, in eV, where the level is in the gap and the curves give one under 2.5", "methods_and_checks": ["DFT, in supercells of 120 to 224 sites, with the screened hybrid HSE06, r²SCAN with 1/ε∞ of exact exchange (DD-r²SCAN), the middle-range hybrid HISS and plain r²SCAN. Each has its own band edges and its own curves, along the line between the two charges' minima. A small v is a vacancy. These missed their lab check: half of 16 in HSE06 were 0.12 to 2.3 eV where the measured activation energy is under 0.09, so a high one doesn't show that the real capture is slow."], "members": [{"member": "Sb_Ga in In₀.₅Ga₀.₅As, with In and Ga in alternate (001) planes (the real alloy is mostly random)", "DD-r²SCAN": 0.08, "r²SCAN": 0.01}, {"member": "Sb_Ga in zinc-blende GaSb", "r²SCAN": 0.01}, {"member": "Sb_Ga in zinc-blende GaAs"}, {"member": "Sb_In in zinc-blende InP"}, {"member": "Sb_Cd in zinc-blende CdTe", "HSE06": 0.02, "DD-r²SCAN": 0.0, "HISS": 0.0}, {"member": "Sb_B in zinc-blende BAs"}, {"member": "Sb_Zn in zinc-blende ZnTe", "HSE06": 0.01, "DD-r²SCAN": 0.0, "HISS": 0.01}, {"member": "Sb_Ga in zinc-blende GaP"}, {"member": "Sb_Zn in wurtzite ZnO", "note": "+2 is never the stable charge.", "HSE06": 0.07, "r²SCAN": 0.03}, {"member": "Sb_Ga in crystalline InGaZnO₄, with Ga and Zn ordered in rows", "note": "+1 is never the stable charge. r²SCAN's rests on an extended curve.", "r²SCAN": 0.05}, {"member": "Sb_Ga in wurtzite GaN"}, {"member": "Sb_Ga in β-Ga₂O₃", "note": "It lies on site 2 of Ga's 2 kinds (6 O at a mean 2.00 Å in the crystal). +1 is never the stable charge."}, {"member": "Sb_Al in rhombohedral LaAlO₃", "note": "+1 is never the stable charge."}, {"member": "Sb_Y in bixbyite Y₂O₃", "note": "It lies on site 1 of Y's 2 kinds (6 O at a mean 2.28 Å in the crystal). +1 is never the stable charge."}, {"member": "Sb_Al in α-Al₂O₃", "note": "+1 is never the stable charge."}]}]}